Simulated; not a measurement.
{"formula": "C9H15N5O3", "space_group": "P-1", "property": "relaxed structure and formation energy", "method": {"name": "r²SCAN+rVV10", "program": "dft", "known_error": "On molecular and organic crystals with hydrogen in our tests, none with a Hubbard U, it put 14 formation energies 0.1 eV per atom below their measured enthalpies, and made volumes 5% too small, on average. Its competing phases and elements may have used any of our builds. Put on one zero, their energies agreed within 0.13 meV per atom in nine of ten, but about one magnetic run in fifty ended in another state."}, "notes": ["The hull is built from a list of measured and predicted phases of these elements, in the same method. Most of those were relaxed by a learned potential and then loosely by DFT, which in a few left the potential's cell as it was.", "The formation energy leaves out zero-point energy, which matters with so much hydrogen, and in our tests those of compounds rich in N–H bonds lay 0.06 to 0.19 eV per atom below their measured enthalpies.", "The cohesive energy is relative to free atoms, and not to free molecules.", "An organic compound can lie far above the hull and still keep, since its bonds change only over high barriers.", "The groups are judged by their atoms' distances, and leave out bonds to metals.", "A label such as C1 counts that element's sites, in the structure's order.", "The formation energy is relative to graphite, H₂ molecules, O₂ molecules and N₂ molecules.", "Our list of phases has no other structure of this formula, so none was compared."], "caution": "Some of these results are doubtful; see the notes after them.", "values": {"formation_energy_eV_per_atom": -0.252, "energy_above_hull_meV_per_atom": 216, "cohesive_energy_eV_per_atom": 4.53, "band_gap_eV": 1.72, "gap_is_direct": true, "least_direct_gap_eV": 1.72, "density_g_per_cm3": 1.58, "volume_Å3_per_atom": 7.92, "magnetic_order": "none", "covalent_groups_of_non_metals_per_formula_unit": {"C9H13N5O2": 1, "H2O": 1}, "dimensions_of_bonding": 0, "is_polar": false, "nearest_neighbours_Å": {"H–O": 0.97, "H–N": 1.02, "C–H": 1.08, "C–O": 1.22, "O–N": 1.27, "C–N": 1.33}, "neighbours": {"C1": "3 H (1 at 1.08 and 2 at 1.09 Å) and 1 N at 1.46 Å", "C2 and C6": "2 H at 1.09 to 1.10 Å (108 to 109° apart) and 2 C at 1.52 Å (C–C–C 103°)", "C3 and C4": "2 H at 1.09 Å (108 to 109° apart), 1 N at 1.48 Å and 1 C at 1.52 Å (N–C–C 103 to 104°)", "C5": "3 N (1 at 1.33, 1 at 1.34 and 1 at 1.38 Å)", "C7": "1 O at 1.22 Å, 1 N at 1.40 Å and 1 C at 1.45 Å", "C8": "2 N at 1.33 and 1.34 Å and 1 C at 1.44 Å", "C9": "1 N at 1.34 Å and 2 C at 1.44 and 1.45 Å", "H1, H2, H3, H4, H5, H6, H7, H8, H9, H10 and H12": "1 C at 1.08 to 1.10 Å", "H11": "1 O at 0.97 Å, facing 1 O at 2.44 Å (O–H···O 112°)", "H13 and H15": "1 N at 1.02 Å, facing 1 O at 1.82 to 1.91 Å (N–H···O 128 to 158°)", "H14": "1 O at 0.99 Å, facing 1 N at 1.82 Å (O–H···N 175°)", "O1": "1 C at 1.22 Å", "O2": "2 H at 0.97 and 0.99 Å (104° apart)", "O3": "1 N at 1.27 Å", "N1 and N2": "3 C at 1.34 to 1.48 Å", "N3": "2 C at 1.33 and 1.34 Å (120° apart)", "N4": "2 H at 1.02 Å (122° apart) and 1 C at 1.33 Å", "N5": "1 O at 1.27 Å and 1 C at 1.34 Å (O–N–C 119°)"}, "lowest_mixture_of_other_formulas": [{"formula": "NH4CH2O2N", "space_group": "Ibam", "share_of_atoms": 0.516, "formation_energy_eV_per_atom": -0.731, "structure_is_from": "the Materials Project"}, {"formula": "NH3", "space_group": "P2_13", "share_of_atoms": 0.25, "formation_energy_eV_per_atom": -0.365, "structure_is_from": "the Materials Project"}, {"formula": "C", "share_of_atoms": 0.234}], "energy_above_that_mixture_meV_per_atom": 216}, "structure": {"cell": {"a": 7.771, "b": 8.379, "c": 8.881, "alpha": 75.24, "beta": 84.49, "gamma": 65.04}, "sites": [["C", "2i", 0.0653, 0.2533, 0.274], ["C", "2i", 0.1425, 0.8295, 0.158], ["C", "2i", 0.1756, 0.543, 0.1263], ["C", "2i", 0.186, 0.7007, 0.3181], ["C", "2i", 0.2081, 0.3945, 0.4128], ["C", "2i", 0.2273, 0.7012, 0.0496], ["C", "2i", 0.2582, 0.0801, 0.5074], ["C", "2i", 0.3205, 0.2566, 0.6646], ["C", "2i", 0.3339, 0.0852, 0.6485], ["H", "2i", -0.0112, 0.904, 0.1389], ["H", "2i", 0.0035, 0.1567, 0.3231], ["H", "2i", 0.048, 0.6119, 0.756], ["H", "2i", 0.0359, 0.5691, 0.0851], ["H", "2i", 0.0907, 0.7534, 0.4088], ["H", "2i", 0.1476, 0.2166, 0.1719], ["H", "2i", 0.1728, 0.7611, 0.9306], ["H", "2i", 0.2049, 0.9269, 0.144], ["H", "2i", 0.2795, 0.4135, 0.1065], ["H", "2i", 0.3311, 0.6617, 0.3551], ["H", "2i", 0.3542, 0.627, 0.6175], ["H", "2i", 0.3811, 0.6553, 0.0453], ["H", "2i", 0.3734, 0.3924, 0.7989], ["H", "2i", 0.3996, 0.7202, 0.7269], ["H", "2i", 0.4256, 0.159, 0.8837], ["O", "2i", 0.2494, 0.9464, 0.4829], ["O", "2i", 0.3989, 0.6041, 0.7218], ["O", "2i", 0.4827, 0.9163, 0.8769], ["N", "2i", 0.1686, 0.5401, 0.2941], ["N", "2i", 0.1852, 0.2454, 0.3956], ["N", "2i", 0.2645, 0.4033, 0.546], ["N", "2i", 0.3664, 0.2733, 0.7981], ["N", "2i", 0.4124, 0.9245, 0.7508]], "relaxed_in": "r²SCAN+rVV10", "before_relaxation": {"source": "a measured one from the Crystallography Open Database", "space_group": "P-1", "cell": {"a": 7.973, "b": 8.452, "c": 8.91, "alpha": 75.16, "beta": 84.73, "gamma": 64.44}, "sites": [["C", "2i", 0.07, 0.2525, 0.278], ["C", "2i", 0.1381, 0.8246, 0.1626], ["C", "2i", 0.1742, 0.5409, 0.1302], ["C", "2i", 0.1839, 0.6955, 0.3222], ["C", "2i", 0.2106, 0.3906, 0.415], ["C", "2i", 0.2225, 0.6978, 0.0555], ["C", "2i", 0.2614, 0.0779, 0.5103], ["C", "2i", 0.3239, 0.2514, 0.6648], ["C", "2i", 0.3364, 0.0822, 0.6502], ["H", "2i", 0.0021, 0.8935, 0.1448], ["H", "2i", 0.0122, 0.169, 0.3186], ["H", "2i", 0.0271, 0.624, 0.7538], ["H", "2i", 0.0517, 0.5621, 0.0919], ["H", "2i", 0.0937, 0.748, 0.3997], ["H", "2i", 0.1453, 0.219, 0.1884], ["H", "2i", 0.1673, 0.7567, 0.9494], ["H", "2i", 0.1956, 0.9103, 0.1489], ["H", "2i", 0.2698, 0.4266, 0.1091], ["H", "2i", 0.3109, 0.6647, 0.3573], ["H", "2i", 0.3505, 0.6262, 0.6298], ["H", "2i", 0.3588, 0.6575, 0.05], ["H", "2i", 0.3669, 0.3703, 0.8031], ["H", "2i", 0.3933, 0.6995, 0.7318], ["H", "2i", 0.4107, 0.1723, 0.8758], ["O", "2i", 0.253, 0.9469, 0.4864], ["O", "2i", 0.3927, 0.601, 0.7224], ["O", "2i", 0.4785, 0.9146, 0.8793], ["N", "2i", 0.1696, 0.5355, 0.298], ["N", "2i", 0.1887, 0.2428, 0.3991], ["N", "2i", 0.267, 0.3989, 0.547], ["N", "2i", 0.3725, 0.2663, 0.7956], ["N", "2i", 0.4112, 0.9221, 0.7522]]}}, "measured": ["Measured at 120 K: a = 7.973 Å, b = 8.452 Å, c = 8.910 Å, α = 75.16°, β = 84.73° and γ = 64.44° (Orozco et al., Acta Crystallographica C, 2009; COD 2017406). The relaxed volume is 3.2% smaller. In the measured cell, the relaxed fractional coordinates put every atom but H within 0.07 Å of its measured place, and every H within 0.21 Å. A measured place of H is often rough, above all where it was found with X-rays, which hardly see H and put it too near the atom that it is bonded to."], "notes_on_the_results": {"notes": ["DFT reaches this structure both by itself and after a learned potential has taken the relaxation's first steps. No distortion of lower symmetry was looked for, except any that an order of spins or orbitals brings, so the crystal may be unstable against one.", "The strongest bonds, judged by their lengths, form separate C₉H₁₃O₂N₅ and H₂O groups, and the shortest contact between those is H–O at 1.82 Å. Between atoms other than H it is O–N at 2.79 Å.", "No moments survive from a start with parallel spins.", "The band gap is direct, at the zone-boundary point k = (0, 0.5, 0.5). The valence bands are as high at the zone-boundary point k = (0, 0.5, 0), to within 0.01 eV. Here k is in the reciprocal axes of the conventional cell.", "In our tests on crystals of molecules, so narrow a gap in r²SCAN+rVV10 was typically 25 to 40% narrower than HSE06's, which may itself be too narrow."]}, "run_times": {"relaxation_and_ground_state": ["The learned potential PET-MAD, first guess at the structure, which DFT may not use (64 atoms): 32 s on 4 vCPUs (Intel Xeon).", "r²SCAN+rVV10 single point, 2 runs (64 atoms, 3×3×3 k-mesh, spin-polarised): 15 to 19 s each on 16 vCPUs (Intel Xeon).", "r²SCAN+rVV10 relaxation, 4 runs (64 atoms): from 22 s (18 k-points, 9 steps) to 44 s (3×3×3 k-mesh, 16 steps) on 16 vCPUs (AMD EPYC), summing to 2.1 min.", "r²SCAN+rVV10 single point with band energies, 3 runs (64 atoms, 3×3×3 k-mesh): from 19 s to 32 s (both of those: bands at 45 k-points) on 16 vCPUs (AMD EPYC), summing to 82 s.", "Together these used 66 vCPU-minutes."]}}